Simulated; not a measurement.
{"formula": "VNiZn", "space_group": "Pmmn", "property": "altermagnetism and spin splitting", "method": {"name": "r²SCAN", "program": "dft", "known_error": "Its classing of a given order agreed with a second analysis for all 137 antiferromagnets in our tests, so it is as sure as the calculated order and structure."}, "notes": ["In the calculated order, spins are opposed in all of the V–V pairs at 2.58 Å and in none at 2.82 Å. The real crystal's pattern can be another."], "caution": "The crystal's structure or ground state is in some doubt; see the notes after the results.", "values": {"is_altermagnet": false, "largest_spin_moment_within_a_sphere_μB": 0.49}, "structure": {"origin_choice": 2, "cell": {"a": 2.817, "b": 3.09, "c": 8.523}, "sites": [["V", "2a", 0.25, 0.25, 0.0887], ["Ni", "2a", 0.25, 0.25, 0.7537], ["Zn", "2a", 0.25, 0.25, 0.4096]], "relaxed_in": "r²SCAN", "starting_structure": "a calculated one from the Alexandria database"}, "ground_state": {"method": "r²SCAN", "program": "dft", "energy_above_hull_meV_per_atom": 55, "magnetic_order": "antiferromagnetic", "kind_of_order_is_decided_in_this_method": false}, "notes_on_the_results": {"notes": ["It isn't an altermagnet, since an inversion takes one spin's atoms to the other's, which makes the two spins' bands the same at every k-point. None of the orders that were searched is one.", "The remaining notes are on the crystal's structure and ground state.", "The crystal's relaxation began in space group P4/nmm with 6 atoms in the primitive cell, and didn't keep that symmetry.", "The magnetic order is undecided, since the lowest states are too close to rank with confidence. DFT often gives a metal weak moments that the real one lacks, so this one's may not be real.", "The pattern of the opposed spins is in doubt, since the order that was lowest in rougher runs seems to lack a change of structure by which the ground state gained.", "Against the structure on which the magnetic orders were first compared, the lowest one's relaxation strains the crystal by up to 4.8%."]}}